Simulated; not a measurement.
{"formula": "Ag6AuSb", "space_group": "P-1", "property": "Bader charges", "method": {"name": "r²SCAN, with Bader's analysis of the density", "program": "our DFT code", "known_error": "In our tests on over 100 crystals, our DFT code's and VASP's mean charges of an element differed by 0.01 e in the median, and by about 0.3 e at most, in perchlorates, where our DFT code's match a calculation with all the electrons."}, "notes": ["A Bader charge is not an oxidation state: in a salt it's usually smaller, and in an alloy it also counts how the atoms share the space.", "Our own script averages the atoms' charges, and gives any maximum of the density on a bond between two like atoms of a non-metal or metalloid to those atoms.", "Electrons between the atoms, as in an electride, count as an atom's unless the density has a maximum there.", "The values leave out spin–orbit coupling.", "The remaining notes are on the crystal's structure and ground state.", "The crystal's structure is within 0.1 Å of space group R-3."], "caution": "The crystal's structure or ground state is in some doubt; see the notes after the results.", "values": {"mean_charges_e": {"Ag": 0.06, "Au": -0.4, "Sb": 0.01}, "mean_basin_volumes_Å3": {"Ag": 17.6, "Au": 22.0, "Sb": 23.4}}, "structure": {"cell": {"a": 5.337, "b": 5.346, "c": 5.353, "alpha": 94.46, "beta": 94.7, "gamma": 94.89}, "sites": [["Ag", "2i", 0.0336, 0.4575, 0.7523], ["Ag", "2i", 0.2478, 0.9647, 0.5445], ["Ag", "2i", 0.4574, 0.7519, 0.0342], ["Au", "1a", 0, 0, 0], ["Sb", "1h", 0.5, 0.5, 0.5]], "relaxed_in": "r²SCAN", "starting_structure": "a calculated one from the Alexandria database"}, "ground_state": {"method": "r²SCAN", "program": "our DFT code", "energy_above_hull_meV_per_atom": 95, "magnetic_order": "none"}, "notes_on_the_results": {"notes": ["The remaining notes are on the crystal's structure and ground state.", "Another structure of this formula, one from Alexandria in space group P4/mmm, lies 50 meV per atom below the crystal."]}, "run_times": {"this_property": ["Our DFT code, r²SCAN single point with Bader charges (8 atoms, 600 k-points): 24 s on 16 vCPUs (Intel Xeon)."]}}